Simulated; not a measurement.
{"formula": "Sr3Ti2O5F4", "space_group": "I4/mmm", "property": "shifts of the vibrations at Γ with pressure", "method": {"name": "harmonic modes at Γ, from force constants by perturbation theory in r²SCAN, in cells with 2% less and more volume, with the shape and atoms relaxed", "program": "The DFT code, with our own scripts for the modes and their slopes", "known_error": "In our tests on 14 insulators without moments, half of 62 measured slopes, all under 10 cm⁻¹ per GPa, were met within 0.4, and nine in ten within 1.1."}, "notes": ["A Grüneisen parameter is −d ln ν/d ln V, and a slope is that times the frequency over the bulk modulus, both at zero pressure and 0 K.", "A line whose frequency is imaginary or zero is given no shift.", "In our tests, two codes' Grüneisen parameters differed by up to 0.15 for lines above 170 cm⁻¹, and mostly by up to 0.4 for those from 90 to 150, and none under 90 was compared. For a line near 90 cm⁻¹ that pressure softens fast, they were −5.9 and −4.4.", "Polar modes are taken at their transverse frequencies.", "A negative frequency is an imaginary one.", "Wavevectors q are in the reciprocal axes of the conventional cell.", "The remaining notes are on the crystal's structure and ground state.", "The gap in r²SCAN is typically 20 to 30% too narrow, by our tests."], "caution": "Some of these results are doubtful; see the notes after them.", "values": {"highest_mode_slope_cm-1_per_GPa": null, "highest_mode_gruneisen_parameter": null, "least_gruneisen_parameter_of_modes_from_50_cm-1": null, "modes": [{"frequency_cm-1": -165, "symmetry": "Eu", "allowed_in": "infrared", "gruneisen_parameter": null, "slope_cm-1_per_GPa": null, "kinetic_energy_and_motion": "Ti 46%, O 44%; stretches Ti–O"}, {"frequency_cm-1": -142, "symmetry": "Eg", "allowed_in": "Raman", "gruneisen_parameter": null, "slope_cm-1_per_GPa": null, "kinetic_energy_and_motion": "Ti 64%, O 29%; stretches Ti–O"}, {"frequency_cm-1": 72, "symmetry": "Eu", "allowed_in": "infrared", "gruneisen_parameter": null, "slope_cm-1_per_GPa": null, "kinetic_energy_and_motion": "Sr 72%"}, {"frequency_cm-1": 83, "symmetry": "A2u", "allowed_in": "infrared", "gruneisen_parameter": null, "slope_cm-1_per_GPa": null, "kinetic_energy_and_motion": "Sr 62%, O 22%"}, {"frequency_cm-1": 105, "symmetry": "Eg", "allowed_in": "Raman", "gruneisen_parameter": null, "slope_cm-1_per_GPa": null, "kinetic_energy_and_motion": "Sr 97%"}, {"frequency_cm-1": 133, "symmetry": "Eg", "allowed_in": "Raman", "gruneisen_parameter": null, "slope_cm-1_per_GPa": null, "kinetic_energy_and_motion": "O 47%, Ti 35%, F 18%"}, {"frequency_cm-1": 149, "symmetry": "Eu", "allowed_in": "infrared", "gruneisen_parameter": null, "slope_cm-1_per_GPa": null, "kinetic_energy_and_motion": "Sr 61%, Ti 25%"}, {"frequency_cm-1": 154, "symmetry": "A2u", "allowed_in": "infrared", "gruneisen_parameter": null, "slope_cm-1_per_GPa": null, "kinetic_energy_and_motion": "Sr 76%"}, {"frequency_cm-1": 179, "symmetry": "A1g", "allowed_in": "Raman", "gruneisen_parameter": null, "slope_cm-1_per_GPa": null, "kinetic_energy_and_motion": "Sr 88%"}, {"frequency_cm-1": 201, "symmetry": "Eu", "allowed_in": "infrared", "gruneisen_parameter": null, "slope_cm-1_per_GPa": null, "kinetic_energy_and_motion": "F 69%, O 26%"}, {"frequency_cm-1": 205, "symmetry": "Eg", "allowed_in": "Raman", "gruneisen_parameter": null, "slope_cm-1_per_GPa": null, "kinetic_energy_and_motion": "F 72%, O 27%"}, {"frequency_cm-1": 206, "symmetry": "B2u", "allowed_in": "neither Raman nor infrared", "gruneisen_parameter": null, "slope_cm-1_per_GPa": null, "kinetic_energy_and_motion": "O 100%"}, {"frequency_cm-1": 226, "symmetry": "B1g", "allowed_in": "Raman", "gruneisen_parameter": null, "slope_cm-1_per_GPa": null, "kinetic_energy_and_motion": "O 96%"}, {"frequency_cm-1": 232, "symmetry": "A1g", "allowed_in": "Raman", "gruneisen_parameter": null, "slope_cm-1_per_GPa": null, "kinetic_energy_and_motion": "O 42%, Ti 40%"}, {"frequency_cm-1": 257, "symmetry": "Eu", "allowed_in": "infrared", "gruneisen_parameter": null, "slope_cm-1_per_GPa": null, "kinetic_energy_and_motion": "F 83%"}, {"frequency_cm-1": 264, "symmetry": "B1g", "allowed_in": "Raman", "gruneisen_parameter": null, "slope_cm-1_per_GPa": null, "kinetic_energy_and_motion": "F 96%"}, {"frequency_cm-1": 289, "symmetry": "A2u", "allowed_in": "infrared", "gruneisen_parameter": null, "slope_cm-1_per_GPa": null, "kinetic_energy_and_motion": "F 66%, Ti 27%"}, {"frequency_cm-1": 296, "symmetry": "Eu", "allowed_in": "infrared", "gruneisen_parameter": null, "slope_cm-1_per_GPa": null, "kinetic_energy_and_motion": "O 87%"}, {"frequency_cm-1": 347, "symmetry": "Eg", "allowed_in": "Raman", "gruneisen_parameter": null, "slope_cm-1_per_GPa": null, "kinetic_energy_and_motion": "F 98%"}, {"frequency_cm-1": 426, "symmetry": "A2u", "allowed_in": "infrared", "gruneisen_parameter": null, "slope_cm-1_per_GPa": null, "kinetic_energy_and_motion": "O 58%, F 31%"}, {"frequency_cm-1": 445, "symmetry": "A1g", "allowed_in": "Raman", "gruneisen_parameter": null, "slope_cm-1_per_GPa": null, "kinetic_energy_and_motion": "F 50%, O 40%"}, {"frequency_cm-1": 494, "symmetry": "Eg", "allowed_in": "Raman", "gruneisen_parameter": null, "slope_cm-1_per_GPa": null, "kinetic_energy_and_motion": "O 96%; stretches Ti–O"}, {"frequency_cm-1": 503, "symmetry": "A2u", "allowed_in": "infrared", "gruneisen_parameter": null, "slope_cm-1_per_GPa": null, "kinetic_energy_and_motion": "F 73%, Ti 22%; stretches Ti–F"}, {"frequency_cm-1": 512, "symmetry": "Eu", "allowed_in": "infrared", "gruneisen_parameter": null, "slope_cm-1_per_GPa": null, "kinetic_energy_and_motion": "O 97%; stretches Ti–O"}, {"frequency_cm-1": 592, "symmetry": "A1g", "allowed_in": "Raman", "gruneisen_parameter": null, "slope_cm-1_per_GPa": null, "kinetic_energy_and_motion": "Ti 48%, F 37%; stretches Ti–F"}, {"frequency_cm-1": 770, "symmetry": "A2u", "allowed_in": "infrared", "gruneisen_parameter": null, "slope_cm-1_per_GPa": null, "kinetic_energy_and_motion": "O 91%; stretches Ti–O"}], "bulk_modulus_GPa": 113, "percent_change_of_axes_for_1_percent_of_volume": {"a": 0.2, "c": 0.59}}, "structure": {"cell": {"a": 3.889, "c": 23.202}, "sites": [["Sr", "2a", 0, 0, 0], ["Sr", "4e", 0, 0, 0.186], ["Ti", "4e", 0, 0, 0.4174], ["O", "2b", 0, 0, 0.5], ["O", "8g", 0, 0.5, 0.0845], ["F", "4d", 0, 0.5, 0.25], ["F", "4e", 0, 0, 0.3329]], "relaxed_in": "r²SCAN", "starting_structure": "a calculated one from the Open Quantum Materials Database"}, "ground_state": {"method": "r²SCAN", "program": "dft", "energy_above_hull_meV_per_atom": 53, "magnetic_order": "none"}, "notes_on_the_results": {"notes": ["An imaginary frequency means that in r²SCAN the crystal would distort along that vibration. Moving the atoms along the vibration at 165i cm⁻¹ would lower the space group to Imm2 or Fmm2, or further, depending on how its components are combined.", "No shift counts as a value, since the structure is unstable as calculated.", "Its harmonic spectrum, by frozen waves, has a mode of 165i cm⁻¹ at q = (0, 0, 1/2), so the crystal may distort at 0 K, and all of this is for the undistorted structure."]}, "run_times": {"this_property": ["r²SCAN relaxation in a fixed cell, 5 runs (14 atoms, 256 k-points): from 8 s (2 steps) to 19 s (5 steps) on 16 vCPUs (AMD EPYC), summing to 63 s.", "r²SCAN DFPT Γ-point phonons with their ground state, 3 runs (14 atoms, 100 k-points): 24 to 26 s each on 16 vCPUs, summing to 75 s.", "Together these used 37 vCPU-minutes."]}}